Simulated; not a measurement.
{"formula": "ScF3", "space_group": "Pm-3m", "property": "electric field gradients and quadrupole couplings", "method": {"name": "r²SCAN", "program": "dft", "known_error": "In our tests on 74 crystals, 83 quadrupole couplings of various elements lay typically 10% from the measured ones, and within 25% four times in five, though small ones can be far off."}, "notes": ["The gradients are for atoms at rest. Vzz is the tensor's principal value of largest size.", "The remaining notes are on the crystal's structure and ground state.", "The gap of a halide in r²SCAN is typically 25 to 35% too narrow, by our tests."], "structure": {"cell": {"a": 4.03}, "sites": [["Sc", "1a", 0, 0, 0], ["F", "3d", 0.5, 0, 0]], "relaxed_in": "r²SCAN", "starting_structure": "a measured one from the Crystallography Open Database"}, "values": {"sites": {"Sc": {"Vzz_1e21_V_per_m2": 0.0}, "F": {"Vzz_1e21_V_per_m2": 5.85, "asymmetry": 0.0, "Vzz_axis": "along ⟨100⟩ (towards a neighbouring Sc)"}}}, "ground_state": {"method": "r²SCAN", "program": "dft", "energy_above_hull_meV_per_atom": 0, "magnetic_order": "none"}, "notes_on_the_results": {"notes": ["By Löwdin's projections, F's p orbital along the axis of Vzz holds 1.82 electrons, and the two across it 1.91 each on average. These counts move charge from anions to cations, so they compare only between sites with like neighbours, and to about 0.03 electron. So small an imbalance says little about the gradient."]}, "run_times": {"this_property": ["r²SCAN single point with electric field gradients (4 atoms, 9×9×9 k-mesh): 4 s on 4 vCPUs (Intel Xeon).", "r²SCAN single point (4 atoms, 9×9×9 k-mesh): 3 s on 4 vCPUs (Intel Xeon).", "Together these used 28 vCPU-seconds."]}}